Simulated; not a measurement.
{"formula": "Cu3NbSe4", "space_group": "P-43m", "property": "relaxed structure and ground state", "method": {"name": "MS2", "program": "VASP 6.6.1", "in_general": "The crystal is relaxed with density functional theory in VASP, a plane-wave PAW code, using MS2, a meta-GGA functional, with spin. DFT starts from a learned potential's guess (PET-MAD or PET-OMat) where that lies near the starting structure, and from the starting structure too where the guess goes far. A few collinear magnetic orders are tried wherever a moment survives, and the relaxation keeps the starting symmetry unless such an order lowers it. All this is at 0 K, for perfectly ordered crystals, without zero-point energy, spin–orbit coupling, a Hubbard U or long-range dispersion forces. VASP gives the energies, forces and stresses, and our own optimiser moves the atoms and the cell, with the stress corrected for the finite cutoff. In our tests, runs on one structure settled in states up to 0.17 eV per atom apart, and volumes were up to 8% too small."}, "structure": {"cell": {"a": 5.616}, "sites": [["Cu", "3c", 0, 0.5, 0.5], ["Nb", "1b", 0.5, 0.5, 0.5], ["Se", "4e", 0.2485, 0.2485, 0.2485]], "relaxed_in": "MS2", "starting_structure": "a calculated one from the Materials Project", "before_relaxation": {"space_group": "P-43m", "cell": {"a": 5.665}, "sites": [["Cu", "3c", 0, 0.5, 0.5], ["Nb", "1b", 0.5, 0.5, 0.5], ["Se", "4e", 0.2499, 0.2499, 0.2499]]}}, "values": {"volume_Å3_per_atom": 22.14, "density_g_per_cm3": 5.62, "formation_energy_eV_per_atom": -0.475, "band_gap_eV": 1.5, "least_direct_gap_eV": 1.92, "magnetic_order": "none"}, "notes_on_the_results": {"notes": ["Relaxed Cu₃NbSe₄: space group P-43m, 8 atoms in the primitive cell, 22.14 Å³ per atom, 5.62 g/cm³", "Neighbours: Cu has 4 Se at 2.44 Å and 2 Nb at 2.81 Å [CuSe₄ tetrahedron]. Nb has 4 Se at 2.45 Å and 6 Cu at 2.81 Å [NbSe₄ tetrahedron]. Se has 3 Cu at 2.44 Å and 1 Nb at 2.45 Å. The shortest Cu–Cu distance is 3.97 Å.", "Formation energy: −0.475 eV per atom, from fcc Cu (space group Fm-3m), bcc Nb (space group Im-3m) and trigonal Se (space group P3_121).", "Magnetism: no moments survive from a start with parallel spins.", "Band gap (MS2): 1.50 eV, indirect, from R to X. The least direct gap is 1.92 eV, at X."]}, "run_times": {"this_calculation": ["VASP, MS2 single point, 2 runs (8 atoms): 2.2 min (32 k-points, spin-polarised, light settings) and 3.5 min (108 k-points) on 4 vCPUs (AMD EPYC).", "The learned potential PET-OMat, finite-difference Hessian to precondition DFT's relaxation (8 atoms): 10 s on 4 vCPUs (AMD EPYC).", "VASP, MS2 relaxation (8 atoms, 32 k-points, 3 steps): 4.8 min on 16 vCPUs (AMD EPYC).", "VASP, MS2 single point with band energies (8 atoms, 54 k-points, bands at 66 k-points): 11 min on 4 vCPUs (AMD EPYC).", "Together these used 2.4 vCPU-hours."]}}